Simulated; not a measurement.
{"formula": "Rb3ThPu2S6", "space_group": "C2/m", "property": "magnetic ground state among collinear orders", "method": {"name": "r²SCAN+rVV10", "program": "our DFT code", "known_error": "On compounds of Ce, Yb and the actinides in our tests, it told rightly whether a magnet has a net moment or is an antiferromagnet in 29 of 41, and gave moments to 30 of 43 that have no magnetic order."}, "notes": ["The moments are spins alone, and a site's is that within a sphere whose radius is about 0.4 of its atom's shortest bond.", "A label such as S1 counts that element's sites, in the structure's order.", "The values with spin–orbit coupling rest on a further run, with no atom moved and the spins started along c. All the others leave it out. A small change in an actinide's spin doesn't show that the coupling matters little.", "The polarisation is averaged over about 0.1 eV.", "A partly filled 5f shell has several states in r²SCAN, and a calculation can end in one that is up to 0.1 eV per atom above the lowest, with another gap and another ranking of the magnetic orders. In our tests, r²SCAN's volumes for metals with moments on plutonium ran from 6% too small to 10% too large.", "The moments on plutonium are the spins alone, without the orbital moment, which opposes the spin and is usually as large or larger. The real moments on plutonium, and their order, may be quite different, and in many such metals they vanish. With five 5f electrons plutonium's real moment is about 1 μB at most, and with six it is zero, so a larger spin here doesn't mean a larger real moment.", "r²SCAN+rVV10 can give a metal moments that are too large, or that the real one lacks, and can choose the wrong order."], "caution": "Some of these results are doubtful; see the notes after them.", "structure": {"cell": {"a": 7.231, "b": 12.592, "c": 7.973, "beta": 107.72}, "sites": [["Rb", "2a", 0, 0, 0], ["Rb", "4g", 0, 0.3309, 0], ["Th", "2d", 0, 0.5, 0.5], ["Pu", "4h", 0, 0.1666, 0.5], ["S", "4i", 0.2368, 0, 0.6981], ["S", "8j", 0.2295, 0.3363, 0.6977]], "relaxed_in": "r²SCAN+rVV10", "starting_structure": "a calculated one from the Alexandria database"}, "values": {"magnetic_order": "ferromagnetic", "kind_of_order_is_decided_in_this_method": false, "net_moment_μB_per_formula_unit": 11.0, "magnetisation_T": 0.37, "site_moments_μB": {"Th": 0.07, "Pu": 5.01, "S1": -0.04, "S2": -0.03}, "spin_polarisation_at_fermi_level_percent": 100, "whole_band_gap_of_the_insulating_spin_eV": 3.3, "with_spin_orbit": {"sizes_of_spin_moments_μB": {"Pu": 4.81}, "net_spin_moment_μB_per_formula_unit": 10.68}, "without_it_on_the_same_k_points": {"sizes_of_spin_moments_μB": {"Pu": 5.01}, "net_spin_moment_μB_per_formula_unit": 11.0}, "list_of_orders": [{"order": "parallel spins", "energy_meV_per_magnetic_atom": 0}, {"order": "spins opposed in none of the Pu–Pu pairs at 4.19 Å, none at 7.23 Å and all at 7.97 Å", "energy_meV_per_magnetic_atom": 2.0}, {"order": "spins opposed in 1/3 of the Pu–Pu pairs at 4.19 Å, all at 7.23 Å and none at 7.97 Å", "energy_meV_per_magnetic_atom": 16.4}, {"order": "spins opposed in 1/3 of the Pu–Pu pairs at 4.19 Å, none at 7.23 Å and all at 7.97 Å", "energy_meV_per_magnetic_atom": 18.1}, {"order": "spins opposed in all of the Pu–Pu pairs at 4.19 Å, none at 7.23 Å and none at 7.97 Å", "energy_meV_per_magnetic_atom": 42}]}, "ground_state": {"method": "r²SCAN+rVV10", "program": "our DFT code", "energy_above_hull_meV_per_atom": 13}, "repeats": [{"of": "relaxation and ground state", "report": ["VASP relaxed Rb₃ThPu₂S₆ again in r²SCAN+rVV10, from our DFT code's structure but with its own starting spins, with VASP's own PAW files and energies of the elements. Our DFT code's values are in brackets.", "It has space group C2/m, with a = 7.208 Å (7.231 Å), b = 12.557 Å (12.592 Å), c = 7.982 Å (7.973 Å), β = 107.63° (107.72°), and no atom shifted by more than 0.012 Å within the cell.", "Formation energy: −1.968 eV per atom (−1.978).", "Volume: 28.69 Å³ per atom (28.81).", "Gap: 0.00 eV (0.00).", "Net moment: 11.00 μB per formula unit (11.00).", "Largest site moment: 4.96 μB (5.01).", "Magnetism: undecided, since the lowest states are too close to rank with confidence. One has opposed spins and no net moment, and the results here are for another, which is ferromagnetic, with a net moment of 11.00 μB per formula unit (μ₀M = 0.372 T). The moments within atomic spheres, whose radii are about 0.4 of each atom's shortest bond and so grow with it, are Th 0.08, Pu 4.96, S1 −0.03, S2 −0.03 μB.", "This is the lowest state found from 11 collinear starts. On the structure relaxed from parallel spins, rougher runs with fewer k-points give the states these energies in meV per Pu, by the share of Pu–Pu pairs that are opposed: parallel, 0; none at 4.17 Å, none at 7.21 Å and all at 7.98 Å, +4.1; 1/3 at 4.17 Å, all at 7.21 Å and none at 7.98 Å, +22; 1/3 at 4.17 Å, none at 7.21 Å and none at 7.98 Å, +24; all at 4.17 Å, none at 7.21 Å and all at 7.98 Å, +51. With the full k-points, and relaxed only where that promised a gain, the best other state lies 2.7 meV per Pu higher. The list leaves out further states, from +24 up."], "run_times": {"this_calculation": ["VASP, r²SCAN+rVV10 single point (12 atoms, 18 k-points, spin-polarised, light settings): 11 min on 4 vCPUs (Intel Xeon).", "VASP, r²SCAN+rVV10 single point, 16 runs (spin-polarised): from 11 min (12 atoms, 80 k-points, light settings) to 95 min (24 atoms, 40 k-points, light settings) on 16 vCPUs, summing to 9.8 h.", "The learned potential PET-OMat, finite-difference Hessian to precondition DFT's relaxation (12 atoms): 14 s on 4 vCPUs (AMD EPYC).", "VASP, r²SCAN+rVV10 relaxation (12 atoms, 4×4×4 k-mesh, spin-polarised, 3 steps): 36 min on 16 vCPUs (AMD EPYC).", "VASP, r²SCAN+rVV10 single point with band energies (12 atoms, 160 k-points, bands at 133 k-points, spin-polarised): 22 min on 32 vCPUs (AMD EPYC).", "Together these used 179 vCPU-hours."]}}], "notes_on_the_results": {"notes": ["By their coarse meshes of k-points, the list's energies can be several meV off.", "The magnetic order is undecided, since the lowest states are too close to rank with confidence. One of them has opposed spins and no net moment, and the values are for another.", "This is the lowest state found from 11 collinear starts. The list's distances and energies, per Pu, are from rougher runs with fewer k-points, on the structure relaxed from parallel spins. With the full k-points, and relaxed only where that promised a gain, the best other state lies 2.1 meV per Pu higher. The list leaves out further states, from +18.4 up.", "The ground state's Fermi level lies about 0.1 eV above a gap of about 0.3 eV, with 1 electron between them for every 12 atoms. It is a half-metal, with its gap in the minority spin. DFT can miss strong correlation in the 5f bands of plutonium, so the real states at the Fermi level may be quite different."]}}